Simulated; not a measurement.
{"series": "Guests put into the same voids of amorphous W₅₀Si₂₀N₃₀, in which only the guest changes", "guest": "K", "host": "amorphous W₅₀Si₂₀N₃₀", "what": "One extra K atom, put in turn into each cell's roomiest void and the roomiest that lies 4.5 Å or more from that, and the lowest way that was found out of the place in which it comes to rest. That can be the site of a host atom, which it has pushed away. These are single hops, often uphill or with neighbours moving too, and not a path across the film.", "method": "Plane-wave PAW DFT in our DFT code, in neutral cells at the host's own lattice, with a Gaussian smearing of 0.1 eV and no vibrational terms. r²SCAN relaxed the atoms to about 0.025 eV/Å, and ran climbing-image elastic bands to 0.06, at the one k-point (¼, ¼, ¼) and without the program's default test that a top has only one unstable direction. Its energies are single points with a search for lower electronic states, on a shifted 2×2×2 mesh, with a smooth cutoff centred on 510 eV, and are extrapolated to no smearing. PBEsol and RPBE have the same structures, scaled to the host's volume in that functional, with no relaxation or search of their own, so a very low barrier can come out negative. They start from r²SCAN's state, or for a foreign guest from V to Ni afresh, with a moment on it.", "search": "The learned potential PET-MAD-S 1.6 let the guest fall, up to six times, to any lower state that it found within 2 Å or behind a barrier under 0.3 eV. It then pulled it in up to 16 directions until it rested in a well 2 Å or more away, and relaxed up to six of those paths. r²SCAN ran up to four of the lowest. From r²SCAN's start, another learned potential then made bands to up to 32 points around the guest, and r²SCAN ran up to three of the lowest. Where r²SCAN met a lower start, both searches proposed again from there, for up to six rounds in all. r²SCAN's lowest band from the last start that moves the guest 1.8 Å or more is given, with any that ends in a well preferred.", "definitions": "The solution energy is the cell's with the guest, less the host's and that of an atom of the guest's element. Where the host relaxed to a lower state once the guest was taken out, that state is the reference (host_settled_by_eV). The barrier is the path's top over its start, and the top over the element is the sum of those two. Any settling of the glass along the path counts in its top and end. An element's reference is its crystal, relaxed in each functional: body-centred cubic K. A rate is (kT/h) exp(−barrier/kT), with that prefactor assumed, for a guest that is already at the start. It ignores the hop back, and so is no rate of diffusion. Neighbours lie within 0.45 Å of the sum of the two covalent radii. Charges and volumes are Bader's, and are null where the program warned of unstable basins at or beside the guest, and for Be, whose charges proved erratic. Moments are Hirshfeld's, and in a host that is otherwise no magnet a small one on the cell alone may be an artefact. atoms_near lists those within 3.6 Å of the guest, by their x, y and z from it in Å. band is at the one k-point, and gives each image's distance of the guest from its start in Å, and its energy in eV. Of the other bands, an unfinished one was usually stopped as too high, so its top is no saddle, and one to no well ends under 0.05 eV below its top. band's_warnings are the program's own codes. estimated_change_at_a_relaxed_volume_eV comes from the pressures and the bulk modulus, and isn't included in any value.", "lab_check": "This missed its check. It rests on three loose measurements of Cu's activation energy, with a mark of 25% on average. The last probably includes the energy of solution, and our mean top over the element is 58% under it. We found no value that we could use for amorphous Ta–N, Ta–Si–N, Ti–Si–N, W–N or a carbide. In 32 scored cases in metallic glasses the same barrier was on average 53% off, and too low in all. So these single hops' barriers and rates shouldn't be taken for those of long-range diffusion. No solution energy was checked.", "known_errors": "Sites differ, so in nitrides and carbides a case's mean solution energy has a standard error of about 0.24 eV (34% of its typical size), and its mean barrier one of 0.23 eV (18%). In other hosts those are 0.16 eV (26%) and 0.18 eV (16%). A missed path leaves a barrier too high, and a missed site leaves a solution energy too high and usually its barrier too low. A settling of the glass that no run exposed counts as binding, and leaves a solution energy too low. The later rounds of the search lowered the first round's top by over 0.1 eV in 161 of 791 voids. In 5% of hops the motion across the top is chiefly the host's, so the barrier of the guest's own step may differ. In 15 cases, a search twice as hard from another seed moved 90 solution energies by a mean of 0.24 eV (31% of their mean size): 22 down and 14 up by over 0.1 eV, and at worst by 2.0. It moved 88 barriers by a mean of 0.29 eV (22% of their mean size): 22 down and 24 up by over 0.1 eV, and at worst by 2.5. It moved those 15 cases' mean barriers by a mean of 0.16 eV (12% of their mean size). Going from the one k-point to the mesh moved 1309 barriers of voids and vacancies by a mean of 0.05 eV (5% of their mean size), and a 3×3×3 mesh then moved 16 voids' barriers by a mean of 0.02 eV (1% of their mean size). VASP's r²SCAN, on the same structures, differed from 23 barriers by a mean of 0.005 eV (0.5% of their mean size). The test of a top's order left 13 voids' barriers unchanged, 12 of them in metallic glasses. Three more, in trial cells of nitrides, gave no comparison, as the repeat found a lower start. No larger cell was tried.", "note": "These cells have only 0.4 to 0.9 N beside each Si, against 2.2 to 3.2 in our W–Si–N glasses with more N. So fast a quench may leave too few Si–N bonds, and the effect on these values is untested.", "the_host": {"cells": "3 periodic cells with no surface, chosen from four or five for a low energy and no strong Bragg peak, though so small a cell can be partly ordered or demixed. Learned potentials quenched them from the melt (NEP89, under 1 GPa, at about 8 and 30 K/ps; PET-MAD-S 1.6 at about 200 K/ps), with springs to keep hot anions from pairing. The learned PET-MAD-S 1.6 annealed each briefly and kept whichever of 340 or more local disturbances, swaps of unlike atoms among them, lowered it, and r²SCAN relaxed it to about zero stress. Such a glass can still settle further, and a deposited film can be more porous, less pure or crystalline.", "atoms_in_a_cell": {"N": 33, "Si": 22, "W": 55}, "in_r²SCAN_without_spin": {"density_g_cm3": 13.04, "one_cell's_rough_bulk_modulus_GPa": 250, "states_at_the_Fermi_level_per_eV_and_atom": 0.35, "mean_Bader_charges_e": {"N": -1.6, "Si": 0.22, "W": 0.87}}}, "over_the_voids": {"solution_energy_eV": {"count": 6, "mean": {"PBEsol": 2.69, "RPBE": 3.17}, "r²SCAN's_range": [1.74], "r²SCAN's_standard_error": 0.32, "methods'_agreement_beyond_0.05_eV": {"on_each_member's_sign": {"agree": 6, "disagree": 0}, "on_each_pair's_order": {"agree": 13, "disagree": 1, "too_close_to_tell": 1}}}, "barrier_eV": {"count": 5, "mean": {"r²SCAN": 2.52, "PBEsol": 2.5, "RPBE": 2.33}, "r²SCAN's_range": [1.44, 4.22], "r²SCAN's_standard_error": 0.51, "methods'_agreement_beyond_0.05_eV": {"on_each_member's_sign": {"agree": 5, "disagree": 0}, "on_each_pair's_order": {"agree": 9, "disagree": 0, "too_close_to_tell": 1}}}, "top_over_the_element_eV": {"count": 5, "mean": {"r²SCAN": 5.35, "PBEsol": 5.16, "RPBE": 5.48}, "r²SCAN's_range": [3.67, 7.55], "r²SCAN's_standard_error": 0.83, "methods'_agreement_beyond_0.05_eV": {"on_each_member's_sign": {"agree": 5, "disagree": 0}, "on_each_pair's_order": {"agree": 10, "disagree": 0}}}}, "voids": [{"cell": 1, "solution_energy_eV": {"r²SCAN": 3.34, "RPBE": 3.59}, "end_over_start_eV": {"r²SCAN": 3.42, "PBEsol": 3.76, "RPBE": 3.29}, "log10_of_the_hop's_rate_per_s": {"100 °C": {"r²SCAN": -44.0, "PBEsol": -45.7, "RPBE": -40.4, "spread": 5.3}, "400 °C": {"r²SCAN": -18.4, "PBEsol": -19.3, "RPBE": -16.4, "spread": 2.9}}, "in_r²SCAN": {"start's_distance_from_the_void_Å": 0.7, "at_the_start": {"neighbours": {"N": {"count": 3, "shortest_Å": 2.46, "mean_Å": 2.64}, "Si": {"count": 3, "shortest_Å": 2.71, "mean_Å": 2.76}, "W": {"count": 12, "shortest_Å": 2.93, "mean_Å": 3.32}}, "charge_e": 0.57, "volume_Å³": 12.8, "moment_μB": 0.0}, "host_atoms_displaced_over_1_Å_at_the_start": {"Si": 1}, "rise_in_the_cell's_pressure_on_insertion_GPa": 3.1, "estimated_change_at_a_relaxed_volume_eV": {"solution_energy": -0.16, "barrier": -0.29}, "at_the_top": {"neighbours": {"N": {"count": 1, "shortest_Å": 2.48, "mean_Å": 2.48}, "Si": {"count": 4, "shortest_Å": 2.76, "mean_Å": 3.11}, "W": {"count": 9, "shortest_Å": 2.58, "mean_Å": 3.26}}, "charge_e": 0.52, "volume_Å³": 13.8, "moment_μB": 0.0}, "moving_most_across_the_top": "the guest", "at_the_end": {"neighbours": {"N": {"count": 3, "shortest_Å": 2.51, "mean_Å": 2.65}, "Si": {"count": 5, "shortest_Å": 2.52, "mean_Å": 3.07}, "W": {"count": 10, "shortest_Å": 2.54, "mean_Å": 3.3}}, "charge_e": 0.53, "volume_Å³": 12.7, "moment_μB": 0.0}, "jump_Å": 3.04, "neighbours_left_behind": 11, "other_atoms_that_moved_over_1_Å": ["Si 1.5", "W 1.4"], "band": [[0.0, 0.0], [0.1, 0.21], [0.1, 0.2], [0.2, 0.65], [0.5, 0.76], [0.5, 1.41], [0.9, 2.32], [1.5, 3.7], [2.3, 4.09], [2.8, 3.77], [3.0, 3.34]], "other_bands'_tops_eV": ["2.31 (to no well)", "7.27 (unfinished)"], "moved_with_spin": false, "rise_in_the_cell's_pressure_from_start_to_top_GPa": 2.05}}, {"cell": 1, "doubts": ["Some of these results are doubtful; see the notes after them."], "solution_energy_eV": {"r²SCAN": 2.45, "PBEsol": 2.41, "RPBE": 2.91}, "barrier_eV": {"r²SCAN": 1.44, "PBEsol": 1.39, "RPBE": 1.29}, "top_over_the_element_eV": {"r²SCAN": 3.9, "PBEsol": 3.8, "RPBE": 4.2}, "end_over_start_eV": {"r²SCAN": 0.06, "PBEsol": -0.04, "RPBE": -0.1}, "log10_of_the_hop's_rate_per_s": {"100 °C": {"r²SCAN": -6.6, "PBEsol": -5.8, "RPBE": -4.6, "spread": 2.0}, "400 °C": {"r²SCAN": 2.3, "PBEsol": 2.8, "RPBE": 3.5, "spread": 1.2}}, "in_r²SCAN": {"start's_distance_from_the_void_Å": 0.7, "at_the_start": {"neighbours": {"N": {"count": 6, "shortest_Å": 2.52, "mean_Å": 2.7}, "Si": {"count": 4, "shortest_Å": 3.19, "mean_Å": 3.32}, "W": {"count": 10, "shortest_Å": 2.69, "mean_Å": 3.38}}, "charge_e": 0.66, "volume_Å³": 13.4, "moment_μB": 0.0}, "host_atoms_displaced_over_1_Å_at_the_start": {"N": 1, "Si": 2}, "rise_in_the_cell's_pressure_on_insertion_GPa": 2.91, "estimated_change_at_a_relaxed_volume_eV": {"solution_energy": -0.14, "barrier": -0.07}, "at_the_top": {"neighbours": {"N": {"count": 5, "shortest_Å": 2.37, "mean_Å": 2.51}, "Si": {"count": 4, "shortest_Å": 3.19, "mean_Å": 3.39}, "W": {"count": 8, "shortest_Å": 2.58, "mean_Å": 3.25}}, "charge_e": 0.65, "volume_Å³": 13.4, "moment_μB": 0.0}, "moving_most_across_the_top": "N, 5.5 Å from the guest", "at_the_end": {"neighbours": {"N": {"count": 6, "shortest_Å": 2.36, "mean_Å": 2.71}, "Si": {"count": 3, "shortest_Å": 2.6, "mean_Å": 3.01}, "W": {"count": 8, "shortest_Å": 2.6, "mean_Å": 3.14}}, "charge_e": 0.63, "volume_Å³": 13.0, "moment_μB": 0.0}, "jump_Å": 2.35, "neighbours_left_behind": 11, "other_atoms_that_moved_over_1_Å": ["Si 1.5", "N 1.4", "N 1.4", "W 1.2"], "band": [[0.0, 0.0], [0.1, 0.1], [0.1, 0.14], [0.2, 1.49], [0.4], [0.3, 1.39], [0.5, 0.62], [0.4, 0.75], [0.8, 0.3], [1.8, 0.55], [2.4, 0.16]], "other_bands'_tops_eV": ["3.89 (unfinished)"], "moved_with_spin": false, "rise_in_the_cell's_pressure_from_start_to_top_GPa": 0.6}, "notes_on_the_results": {"doubts": ["The motion across the top is chiefly that of other atoms, so the barrier of the hopping atom's own step may differ."]}}, {"cell": 2, "solution_energy_eV": {"r²SCAN": 1.74, "PBEsol": 1.74, "RPBE": 2.17}, "barrier_eV": {"r²SCAN": 1.93, "PBEsol": 1.97, "RPBE": 1.73}, "top_over_the_element_eV": {"r²SCAN": 3.67, "PBEsol": 3.71, "RPBE": 3.9}, "end_over_start_eV": {"r²SCAN": 1.66, "PBEsol": 1.69, "RPBE": 1.36}, "log10_of_the_hop's_rate_per_s": {"100 °C": {"r²SCAN": -13.2, "PBEsol": -13.7, "RPBE": -10.5, "spread": 3.2}, "400 °C": {"r²SCAN": -1.3, "PBEsol": -1.6, "RPBE": 0.2, "spread": 1.8}}, "host_settled_by_eV": {"r²SCAN": 0.27}, "in_r²SCAN": {"start's_distance_from_the_void_Å": 1.3, "at_the_start": {"neighbours": {"N": {"count": 4, "shortest_Å": 2.48, "mean_Å": 2.67}, "Si": {"count": 3, "shortest_Å": 2.86, "mean_Å": 2.89}, "W": {"count": 13, "shortest_Å": 2.82, "mean_Å": 3.48}}, "charge_e": 0.63, "volume_Å³": 13.6, "moment_μB": 0.0, "atoms_near": "N 2.29 0.94 -0.01; N 0.72 -0.32 -2.53; N 0.78 -2.60 0.30; N -0.98 -2.18 -1.47; W -1.30 -2.43 0.63; Si -0.10 2.42 -1.53; Si -2.00 1.44 1.48; W 1.09 -2.14 -1.68; Si 0.52 -0.08 2.89; W 1.69 1.87 1.74; W 2.83 -0.26 -1.61; W -2.51 2.00 -0.86; W -2.73 -1.36 -1.56"}, "host_atoms_displaced_over_1_Å_at_the_start": {"N": 1, "W": 1}, "rise_in_the_cell's_pressure_on_insertion_GPa": 3.1, "estimated_change_at_a_relaxed_volume_eV": {"solution_energy": -0.11, "barrier": -0.24}, "at_the_top": {"neighbours": {"N": {"count": 2, "shortest_Å": 2.53, "mean_Å": 2.58}, "Si": {"count": 2, "shortest_Å": 2.81, "mean_Å": 3.03}, "W": {"count": 13, "shortest_Å": 2.78, "mean_Å": 3.53}}, "charge_e": 0.65, "volume_Å³": 15.4, "moment_μB": 0.0, "atoms_near": "N 2.21 1.12 -0.51; N 0.57 -2.53 -0.43; W -1.48 -2.35 -0.20; Si -2.16 1.66 0.71; W 1.53 2.07 1.17; W 0.91 -1.98 -2.39; N 0.42 -0.19 -3.21; Si -0.25 2.38 -2.21; N -1.15 -2.11 -2.26; W 0.66 -2.92 1.63; W 2.66 -0.03 -2.25; W 2.64 -2.39 -0.27"}, "moving_most_across_the_top": "W, 4.7 Å from the guest", "at_the_end": {"neighbours": {"N": {"count": 1, "shortest_Å": 2.94, "mean_Å": 2.94}, "Si": {"count": 5, "shortest_Å": 2.95, "mean_Å": 3.23}, "W": {"count": 10, "shortest_Å": 2.88, "mean_Å": 3.44}}, "charge_e": 0.63, "volume_Å³": 15.8, "moment_μB": 0.0}, "jump_Å": 2.44, "neighbours_left_behind": 11, "other_atoms_that_moved_over_1_Å": ["Si 2.4", "Si 1.2", "W 1.0"], "band": [[0.0, 0.0], [0.0, 0.08], [0.5, 0.54], [0.7, 1.45], [0.8, 1.95], [1.3], [2.4, 1.71]], "other_bands'_tops_eV": ["1.95", "2.31 (unfinished)", "3.26 (unfinished)"], "proposed_paths_that_gave_no_band": 1, "moved_with_spin": false, "rise_in_the_cell's_pressure_from_start_to_top_GPa": 1.9}}, {"cell": 2, "barrier_eV": {"PBEsol": 1.95, "RPBE": 1.65}, "end_over_start_eV": {"PBEsol": 0.32, "RPBE": 0.14}, "log10_of_the_hop's_rate_per_s": {"100 °C": {"r²SCAN": -12.2, "PBEsol": -13.5, "RPBE": -9.4, "spread": 4.1}, "400 °C": {"r²SCAN": -0.8, "PBEsol": -1.5, "RPBE": 0.8, "spread": 2.3}}, "in_r²SCAN": {"start's_distance_from_the_void_Å": 1.3, "at_the_start": {"neighbours": {"N": {"count": 5, "shortest_Å": 2.48, "mean_Å": 2.61}, "Si": {"count": 2, "shortest_Å": 2.74, "mean_Å": 3.16}, "W": {"count": 11, "shortest_Å": 2.73, "mean_Å": 3.31}}, "charge_e": 0.62, "volume_Å³": 12.9, "moment_μB": 0.0, "atoms_near": "N 0.08 -1.62 1.88; N -1.89 -1.56 -0.53; N -0.60 1.10 2.19; N -2.03 1.56 -0.56; W -0.93 1.24 -2.24; Si 2.71 -0.20 0.36; W 1.30 0.29 2.50; W -0.99 -1.36 -2.31; N 0.84 -2.24 -1.65; W -1.96 -1.60 1.56; W 2.18 1.57 -1.62; W 2.22 2.42 0.77; W -3.33 -0.14 -0.63; W -2.35 2.01 1.57; Si 1.11 0.14 -3.41"}, "host_atoms_displaced_over_1_Å_at_the_start": {"N": 3, "Si": 2}, "rise_in_the_cell's_pressure_on_insertion_GPa": 2.32, "estimated_change_at_a_relaxed_volume_eV": {"solution_energy": -0.1, "barrier": -0.21}, "at_the_top": {"neighbours": {"N": {"count": 2, "shortest_Å": 2.31, "mean_Å": 2.34}, "Si": {"count": 1, "shortest_Å": 2.95, "mean_Å": 2.95}, "W": {"count": 10, "shortest_Å": 2.65, "mean_Å": 3.23}}, "charge_e": 0.59, "volume_Å³": 13.9, "moment_μB": 0.0, "atoms_near": "N -2.20 0.01 -0.70; N -0.72 -0.53 2.18; W -1.04 -0.36 -2.41; W 2.32 0.12 -1.65; Si 2.44 -1.64 0.22; W 2.69 0.92 0.84; W 1.24 -1.32 2.35; W -2.41 0.58 1.69; W 0.36 1.13 2.92; W 1.24 2.58 -1.63; N -1.68 -2.85 -0.46; N -0.04 2.89 1.80; N 0.16 -3.07 1.81"}, "moving_most_across_the_top": "the guest", "at_the_end": {"neighbours": {"N": {"count": 6, "shortest_Å": 2.4, "mean_Å": 2.71}, "Si": {"count": 2, "shortest_Å": 2.95, "mean_Å": 3.2}, "W": {"count": 11, "shortest_Å": 2.65, "mean_Å": 3.32}}, "charge_e": 0.64, "volume_Å³": 13.3, "moment_μB": 0.0}, "jump_Å": 3.43, "neighbours_left_behind": 11, "other_atoms_that_moved_over_1_Å": ["Si 2.0", "Si 1.9", "N 1.6", "W 1.0"], "band": [[0.0, 0.0], [0.0, 0.34], [0.1, 1.03], [0.5, 1.13], [1.5, 1.83], [2.2, 1.27], [2.8, 0.77], [3.1, 0.64], [3.3, 0.56], [3.3, 0.29], [3.4, 0.19]], "other_bands'_tops_eV": ["2.00 (unfinished)", "2.01 (unfinished)"], "moved_with_spin": false, "rise_in_the_cell's_pressure_from_start_to_top_GPa": 1.81}}, {"cell": 3, "barrier_eV": {"PBEsol": 2.88, "RPBE": 3.05}, "end_over_start_eV": {"PBEsol": 2.65, "RPBE": 2.81}, "log10_of_the_hop's_rate_per_s": {"100 °C": {"r²SCAN": -29.4, "PBEsol": -25.9, "RPBE": -28.4, "spread": 3.5}, "400 °C": {"r²SCAN": -10.3, "PBEsol": -8.4, "RPBE": -9.7, "spread": 1.9}}, "in_r²SCAN": {"start's_distance_from_the_void_Å": 0.9, "at_the_start": {"neighbours": {"N": {"count": 6, "shortest_Å": 2.49, "mean_Å": 2.78}, "Si": {"count": 4, "shortest_Å": 2.82, "mean_Å": 3.2}, "W": {"count": 10, "shortest_Å": 2.85, "mean_Å": 3.38}}, "charge_e": 0.66, "volume_Å³": 13.7, "moment_μB": 0.0}, "host_atoms_displaced_over_1_Å_at_the_start": {"N": 5, "Si": 1, "W": 4}, "rise_in_the_cell's_pressure_on_insertion_GPa": 5.41, "estimated_change_at_a_relaxed_volume_eV": {"solution_energy": -0.56, "barrier": 0.09}, "at_the_top": {"neighbours": {"N": {"count": 5, "shortest_Å": 2.33, "mean_Å": 2.47}, "Si": {"count": 2, "shortest_Å": 2.68, "mean_Å": 3.09}, "W": {"count": 11, "shortest_Å": 2.85, "mean_Å": 3.37}}, "charge_e": 0.64, "volume_Å³": 13.0, "moment_μB": 0.0, "atoms_near": "N 1.53 1.34 -1.13; N -1.85 1.44 -0.29; N 0.80 0.01 2.29; N 0.86 -0.72 -2.37; N 1.53 -2.11 -0.38; Si -2.21 0.72 1.34; W 2.57 -0.57 -1.09; W -0.45 -2.91 -0.30; W 1.65 -1.87 1.72; W -2.89 -0.29 -0.98; W -0.21 2.90 -1.57; W -0.63 0.82 3.21; W -0.84 -0.81 -3.20; Si -0.69 -2.54 2.32"}, "moving_most_across_the_top": "the guest", "at_the_end": {"neighbours": {"N": {"count": 6, "shortest_Å": 2.32, "mean_Å": 2.6}, "Si": {"count": 2, "shortest_Å": 2.97, "mean_Å": 3.23}, "W": {"count": 12, "shortest_Å": 2.69, "mean_Å": 3.44}}, "charge_e": 0.7, "volume_Å³": 13.5, "moment_μB": 0.0}, "jump_Å": 2.21, "neighbours_left_behind": 8, "other_atoms_that_moved_over_1_Å": ["N 2.5", "N 1.6", "Si 1.4", "Si 1.4", "N 1.4", "W 1.3", "W 1.1", "N 1.0"], "band": [[0.0, 0.0], [0.2, 0.1], [0.5, 0.24], [0.6, 1.08], [0.4, 1.56], [0.5, 0.98], [0.5, 1.86], [0.9, 2.58], [1.7, 3.17], [2.0, 2.29], [1.7, 1.9], [2.0, 2.59], [2.2, 2.98]], "band's_warnings": ["neb_end_point"], "moved_with_spin": false, "rise_in_the_cell's_pressure_from_start_to_top_GPa": -0.49}}, {"cell": 3, "no_barrier": "The search confirmed no path to another well. That sets no bound on its barrier.", "solution_energy_eV": {"r²SCAN": 2.92, "PBEsol": 2.86, "RPBE": 3.29}, "in_r²SCAN": {"start's_distance_from_the_void_Å": 1.3, "at_the_start": {"neighbours": {"N": {"count": 4, "shortest_Å": 2.45, "mean_Å": 2.77}, "Si": {"count": 3, "shortest_Å": 3.03, "mean_Å": 3.17}, "W": {"count": 12, "shortest_Å": 3.19, "mean_Å": 3.49}}, "charge_e": 0.69, "volume_Å³": 15.1, "moment_μB": 0.0}, "host_atoms_displaced_over_1_Å_at_the_start": {"N": 2, "Si": 1, "W": 5}, "rise_in_the_cell's_pressure_on_insertion_GPa": 5.32, "estimated_change_at_a_relaxed_volume_eV": {"solution_energy": -0.54}}}], "run_times": ["a search for paths on the learned potential PET-MAD-S 1.6 (111 atoms): 5,705 s on 16 vCPUs (AMD EPYC).", "r²SCAN relaxations and elastic bands in our DFT code, for a guest in a void, 11 runs (111 atoms): 15 to 337 s each on one H100.", "searches for saddles and their ends with a learned potential, and not DFT, 6 runs (111 atoms): 5 to 41 s each on one shared H100.", "searches for lower electronic states, and single points in r²SCAN, PBEsol and RPBE, in our DFT code, 7 runs (110 to 111 atoms): 35 to 95 s each on one H100.", "a search for paths on the learned potential PET-MAD-S 1.6, 2 runs (111 atoms): 711 to 1,788 s each on 4 vCPUs (AMD EPYC, Intel Xeon).", "r²SCAN relaxation of an element's crystal in our DFT code (1 atoms): 8 s on 8 vCPUs (AMD EPYC).", "PBEsol relaxation of an element's crystal in our DFT code (1 atoms): 7 s on 8 vCPUs (AMD EPYC).", "RPBE relaxation of an element's crystal in our DFT code (1 atoms): 8 s on 8 vCPUs (AMD EPYC).", "searches for lower electronic states, and single points in r²SCAN, PBEsol and RPBE, in our DFT code, 3 runs (110 atoms): 29 to 40 s each on one H200."]}